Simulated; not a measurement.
{"formula": "Ca2Sb2S5", "space_group": "P2_1/c", "property": "band gap under pressure", "method": {"name": "r²SCAN+rVV10, from cells of slightly less and more volume with the shape and atoms relaxed, at 0 K", "program": "dft", "known_error": "In our tests of r²SCAN on nine mostly stiff crystals without moments, the gap's dE/d ln V was on average 1.0 eV from the measured one and its dE/dP 7 meV per GPa, though a soft crystal's error per GPa can be many times that."}, "notes": ["The slopes leave out spin–orbit coupling, which can change them.", "The remaining notes are on the crystal's structure and ground state.", "The gap in r²SCAN+rVV10 is typically 20 to 30% too narrow, by our tests."], "values": {"gap_slope_with_pressure_meV_per_GPa": -102, "gap_slope_with_log_volume_eV": 3.88, "least_direct_gap_slope_with_log_volume_eV": 3.9, "hydrostatic_bulk_modulus_GPa": 37.9}, "structure": {"cell": {"a": 15.04, "b": 5.689, "c": 11.33, "beta": 111.17}, "sites": [["Ca", "4e", 0.1059, 0.2211, 0.3068], ["Ca", "4e", 0.3342, 0.231, 0.1672], ["Sb", "4e", 0.124, 0.7421, 0.5721], ["Sb", "4e", 0.3846, 0.6596, 0.9467], ["S", "4e", 0.0976, 0.7225, 0.2754], ["S", "4e", 0.1209, 0.191, 0.0633], ["S", "4e", 0.2983, 0.7309, 0.1581], ["S", "4e", 0.3044, 0.2206, 0.4033], ["S", "4e", 0.4998, 0.0111, 0.6534]], "relaxed_in": "r²SCAN+rVV10", "starting_structure": "a measured one from the Crystallography Open Database"}, "ground_state": {"method": "r²SCAN+rVV10", "program": "dft", "energy_above_hull_meV_per_atom": 1, "band_gap_eV": 1.75, "band_gap_with_spin_orbit_eV": 1.7, "magnetic_order": "none"}, "notes_on_the_results": {"notes": ["With 2% less and more volume (steps of 0.02 in ln V), and the shape and atoms relaxed, the pressure changes by +0.80 and −0.72 GPa, which is a bulk modulus of 37.9 GPa. Each 1% of volume changes a by 0.30%, b by 0.32% and c by 0.32%, and the angles too.", "The r²SCAN+rVV10 gap changes by −80 meV when squeezed and by +75 meV when stretched, so dE/d ln V is 3.88 eV and dE/dP is −102.4 meV per GPa.", "The gap stays direct, so the least direct gap has nearly the same slope."]}, "run_times": {"this_property": ["r²SCAN+rVV10 relaxation in a fixed cell, 9 runs (36 atoms, 48 k-points): from 52 s (3 steps) to 1.7 min (6 steps) on 16 vCPUs (AMD EPYC), summing to 12 min.", "r²SCAN+rVV10 single point with band energies, 3 runs (36 atoms, 12 k-points): from 31 s (bands at 36 k-points) to 47 s (bands at 37 k-points) on 16 vCPUs (AMD EPYC), summing to 1.9 min.", "Together these used 3.7 vCPU-hours."]}}